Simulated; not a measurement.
{"formula": "Ce6Si4S17", "space_group": "P-1", "property": "relaxed structure and ground state", "method": {"name": "PBEsol", "program": "dft", "in_general": "The crystal is relaxed with density functional theory in a plane-wave PAW code, using PBEsol, a GGA functional, with spin. DFT starts from a learned potential's guess (PET-MAD or PET-OMat) where that lies near the starting structure, and from the starting structure too where the guess goes far. A few collinear magnetic orders are tried wherever a moment survives, and the relaxation keeps the starting symmetry unless such an order lowers it. All this is at 0 K, for perfectly ordered crystals, without zero-point energy, spin–orbit coupling, a Hubbard U or long-range dispersion forces.", "caveats": ["The ground state's runs didn't search the filling of the open d or f shell, so a state of lower energy, perhaps with a gap, may have been missed."]}, "notes": ["Ce's 4f electrons are in the valence. Functionals often place such levels poorly, and we haven't tested PBEsol on them."], "structure": {"cell": {"a": 8.812, "b": 9.901, "c": 14.152, "alpha": 81.99, "beta": 86.83, "gamma": 89.57}, "sites": [["Ce", "2i", 0.0223, 0.2705, 0.4578], ["Ce", "2i", 0.081, 0.5809, 0.1661], ["Ce", "2i", 0.1067, 0.8839, 0.8174], ["Ce", "2i", 0.3218, 0.9156, 0.3402], ["Ce", "2i", 0.3713, 0.5684, 0.6753], ["Ce", "2i", 0.4495, 0.2398, 0], ["Si", "2i", 0.2285, 0.938, 0.0973], ["Si", "2i", 0.2509, -0.0001, 0.584], ["Si", "2i", 0.2522, 0.5594, 0.9226], ["Si", "2i", 0.2719, 0.5605, 0.3936], ["S", "2i", 0.0021, 0.8716, 0.1122], ["S", "2i", 0.0106, 0.9929, 0.6229], ["S", "2i", 0.0376, 0.6474, 0.9521], ["S", "2i", 0.0718, 0.6457, 0.7229], ["S", "2i", 0.0975, 0.7017, 0.3458], ["S", "2i", 0.1835, 0.4821, 0.5342], ["S", "2i", 0.2449, 0.1165, 0.1662], ["S", "2i", 0.2597, 0.3835, 0.8495], ["S", "2i", 0.2948, 0.8063, 0.539], ["S", "2i", 0.2933, 0.4083, 0.3034], ["S", "2i", 0.3123, 0.1367, 0.4609], ["S", "2i", 0.3237, 0.9811, 0.9541], ["S", "2i", 0.342, 0.5009, 0.0585], ["S", "2i", 0.359, 0.0274, 0.7085], ["S", "2i", 0.364, 0.7804, 0.1683], ["S", "2i", 0.3872, 0.7139, 0.8373], ["S", "2i", 0.4838, 0.6582, 0.3923]], "relaxed_in": "PBEsol", "starting_structure": "a measured one from the Crystallography Open Database", "before_relaxation": {"space_group": "P-1", "cell": {"a": 8.958, "b": 10.002, "c": 14.265, "alpha": 82.19, "beta": 86.89, "gamma": 89.51}, "sites": [["Ce", "2i", 0.0225, 0.2687, 0.4591], ["Ce", "2i", 0.0816, 0.5789, 0.1666], ["Ce", "2i", 0.1061, 0.8846, 0.8183], ["Ce", "2i", 0.3303, 0.9135, 0.3421], ["Ce", "2i", 0.372, 0.569, 0.6733], ["Ce", "2i", 0.4467, 0.2395, 0.0006], ["Si", "2i", 0.2311, 0.9382, 0.0987], ["Si", "2i", 0.25, 0, 0.5846], ["Si", "2i", 0.2513, 0.559, 0.9227], ["Si", "2i", 0.2735, 0.5567, 0.3949], ["S", "2i", 0.0097, 0.8719, 0.1133], ["S", "2i", 0.0137, 0.9964, 0.6229], ["S", "2i", 0.0422, 0.6473, 0.9524], ["S", "2i", 0.0718, 0.6453, 0.721], ["S", "2i", 0.1059, 0.7, 0.346], ["S", "2i", 0.1841, 0.4821, 0.5327], ["S", "2i", 0.2477, 0.1134, 0.1681], ["S", "2i", 0.2585, 0.3851, 0.8502], ["S", "2i", 0.2946, 0.8095, 0.5402], ["S", "2i", 0.2972, 0.4107, 0.3047], ["S", "2i", 0.3117, 0.1351, 0.4627], ["S", "2i", 0.3215, 0.9808, 0.9572], ["S", "2i", 0.3407, 0.5015, 0.0567], ["S", "2i", 0.3555, 0.0297, 0.7074], ["S", "2i", 0.3674, 0.7844, 0.1666], ["S", "2i", 0.3855, 0.7114, 0.8395], ["S", "2i", 0.4818, 0.652, 0.3981]]}}, "values": {"volume_Å3_per_atom": 22.61, "density_g_per_cm3": 4.08, "formation_energy_eV_per_atom": -1.417, "band_gap_eV": 0.0, "magnetic_order": "ferromagnetic", "net_spin_moment_μB_per_formula_unit": 6.0, "largest_atomic_spin_moment_μB": 1.01}, "measured": ["Measured at an unlisted temperature: a = 8.958 Å, b = 10.002 Å, c = 14.265 Å, α = 82.19°, β = 86.89° and γ = 89.51° (Gauthier et al., Chemistry of Materials 15, 828, 2003; COD 4002576). The relaxed volume is 3.5% smaller. In the measured cell, the relaxed fractional coordinates put every atom within 0.10 Å of its measured place."], "notes_on_the_results": {"notes": ["Relaxed Ce₆Si₄S₁₇: space group P-1, 54 atoms in the primitive cell, 22.61 Å³ per atom, 4.08 g/cm³", "Neighbours: Ce1 and Ce2 have 9 S at 2.75 to 3.35 Å. Ce3, Ce4 and Ce6 have 8 S at 2.85 to 3.16 Å. Ce5 has 7 S at 2.81 to 3.00 Å. Si1, Si2, Si3 and Si4 have 4 S at 2.10 to 2.16 Å [SiS₄ tetrahedron, angles 101 to 118°]. S1, S11, S14 and S17 have 1 Si at 2.10 to 2.11 Å and 2 Ce at 2.83 to 2.96 Å. S2 has 1 Si at 2.16 Å and 4 Ce at 2.98 to 3.35 Å. S3, S5, S6, S7, S8, S9, S12, S13, S15 and S16 have 1 Si at 2.12 to 2.14 Å and 3 Ce at 2.85 to 3.21 Å. S4 has 4 Ce at 2.75 to 2.90 Å. S10 has 1 Si at 2.11 Å and 3 Ce (1 at 3.00, 1 at 3.10 and 1 at 3.31 Å). The shortest Ce–Si distance is 3.51 Å.", "Formation energy: −1.417 eV per atom, from fcc Ce (space group Fm-3m), Si (space group Fd-3m) and orthorhombic S₈ (space group Fddd).", "Magnetism: undecided, since the lowest states are too close to rank with confidence. One has opposed spins and no net moment, and the results here are for another, which is ferromagnetic, with a net moment of 6.00 μB per formula unit (μ₀M = 0.115 T). The pairs that S bridges at over 140° are Ce–S–Ce at 5.49 to 6.00 Å (143 to 154°). The moments within atomic spheres, whose radii are about 0.4 of each atom's shortest bond and so grow with it, are Ce1 0.89, Ce2 0.97, Ce3 0.94, Ce4 0.98, Ce5 0.96, Ce6 1.01 μB.", "This is the lowest state found from 48 collinear starts. On the structure relaxed from parallel spins, rougher runs with fewer k-points give the states these energies in meV per Ce, by the share of pairs that are opposed: parallel, −3.5; none of Ce1–Ce5 at 4.23 Å, none of Ce1–Ce4 at 4.29 Å, none of Ce3–Ce5 at 4.51 Å, none of Ce2–Ce5 at 4.61 Å, all of Ce6–Ce6 at 4.82 Å, none of Ce3–Ce6 at 4.86 Å, all of Ce2–Ce6 at 5.35 Å, none of Ce2–Ce3 at 5.40 Å and none of Ce4–Ce5 at 5.49 Å, −1.8; none of Ce1–Ce5 at 4.23 Å, none of Ce1–Ce4 at 4.29 Å, none of Ce3–Ce5 at 4.51 Å, half of Ce2–Ce5 at 4.61 Å, none of Ce6–Ce6 at 4.82 Å, none of Ce3–Ce6 at 4.86 Å, half of Ce2–Ce6 at 5.35 Å, half of Ce2–Ce3 at 5.40 Å and none of Ce4–Ce5 at 5.49 Å, −1.8; none of Ce1–Ce5 at 4.23 Å, all of Ce1–Ce4 at 4.29 Å, all of Ce3–Ce5 at 4.51 Å, none of Ce2–Ce5 at 4.61 Å, none of Ce6–Ce6 at 4.82 Å, all of Ce3–Ce6 at 4.86 Å, none of Ce2–Ce6 at 5.35 Å, all of Ce2–Ce3 at 5.40 Å and all of Ce4–Ce5 at 5.49 Å, 0. The lowest of them is this state. The list leaves out further states, from −1.7 up.", "Band gap (PBEsol): none, or under 0.05 eV, as the valence and conduction bands touch or nearly do. They are at most 0.04 eV apart, and the search goes no further. The density of states at the Fermi level, averaged over about 0.1 eV, is 1.73 per eV per atom. Its spin polarisation is 100%, in favour of the majority spin. It is a half-metal: the minority spin has a gap of 2.33 eV, with the Fermi level 1.84 eV above the gap's lower edge."]}, "run_times": {"this_calculation": ["The learned potential PET-MAD, first guess at the structure, which DFT may not use (54 atoms): 14 s on 4 vCPUs (Intel Xeon).", "PBEsol single point, 2 runs (54 atoms): 39 s (32 k-points, light settings) and 23 min (8 k-points, spin-polarised) on 16 vCPUs (AMD EPYC).", "PBEsol single point, 54 runs (spin-polarised): from 15 min (54 atoms, 32 k-points, light settings) to 2.5 h (108 atoms, 16 k-points, light settings) on 32 vCPUs, summing to 60 h.", "PBEsol relaxation, with its SCF unconverged (54 atoms, 36 k-points, spin-polarised): 11 min on 16 vCPUs (AMD EPYC).", "PBEsol relaxation (54 atoms, 36 k-points, spin-polarised, 9 steps): 2.4 h on 32 vCPUs (AMD EPYC).", "PBEsol single point, with its SCF unconverged, 54 runs (spin-polarised): from 5.8 min (54 atoms, 32 k-points, light settings) to 3.4 h (54 atoms, 96 k-points) on 16 vCPUs, summing to 25 h.", "PBEsol single point, with its SCF unconverged, 6 runs (108 atoms, 48 k-points, spin-polarised): 47 min to 4.2 h each on 32 vCPUs, summing to 13 h.", "PBEsol single point, out of memory, 3 runs (108 atoms, 48 k-points, spin-polarised): 5 to 9 s each on 32 vCPUs, summing to 19 s.", "PBEsol single point with band energies, with its SCF unconverged, 6 runs (54 atoms, 96 k-points, spin-polarised): from 52 min (bands at 15 k-points) to 2.4 h (bands at 131 k-points) on 16 vCPUs, summing to 10 h.", "PBEsol single point with band energies, 3 runs (54 atoms, 96 k-points, spin-polarised): from 93 min (bands at 54 k-points) to 2.3 h (bands at 131 k-points) on 32 vCPUs, summing to 5.9 h.", "Together these used 3198 vCPU-hours."]}}